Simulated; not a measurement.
{"formula": "Ta6O13(TeO3)2", "space_group": "P6_3/m", "property": "point defect", "of": {"defect": "Ta vacancy"}, "method": {"name": "r²SCAN+rVV10 supercell at one k-point, searched from several starting structures in PBEsol, corrected for its size, and set against HSE06's band edges", "program": "VASP 6.6.1, with our DFT code for the band edges and the permittivity, and pydefect 0.10.1 for the correction"}, "notes": ["Charges from +3 to −5 were calculated, in a supercell of 162 atoms whose images lie 10.8 Å apart. There, at one mean-value k-point, away from Γ, VASP relaxed 84 defect structures with PBEsol, and then, with r²SCAN+rVV10, the best at each charge that the defect held. A relaxation stops, often at its first step in the second functional, once it is predicted to gain under 4 meV more in the first or 8 meV in the second, and that gain is counted. One that runs out of steps may have up to 50 meV left. The size correction (after Kumagai and Oba) uses a static permittivity of 25 to 31 by axis.", "Only the nearest neighbours are listed, so longer bonds may be left out.", "The remaining notes are on the crystal's structure and ground state.", "In a wide-gap oxide of Ti, V, Nb, Ta, Mo or W, the gap in r²SCAN+rVV10 is typically 0 to 15% below the measured edge of absorption, by our tests."], "caution": "Some of these results are doubtful; see the notes after them.", "structure": {"cell": {"a": 6.228, "c": 20.575}, "sites": [["Ta", "12i", 0.0015, 0.3615, 0.1588], ["Te", "4f", "1/3", "2/3", 0.5123], ["O", "4f", "1/3", "2/3", 0.1384], ["O", "4f", "1/3", "2/3", 0.6672], ["O", "6h", 0.036, 0.415, 0.25], ["O", "12i", 0.0007, 0.7536, 0.1567], ["O", "12i", 0.057, 0.6324, 0.561]], "relaxed_in": "r²SCAN+rVV10", "starting_structure": "a guess, made by putting other elements into another crystal's structure, and relaxing or resizing it with learned potentials"}, "values": {"stable_charges": null, "transition_levels": null, "formation_energy_with_fermi_level_at_valence_band_top_eV": null, "formation_energy_with_fermi_level_in_mid_gap_eV": null}, "ground_state": {"method": "r²SCAN+rVV10", "program": "our DFT code", "energy_above_hull_meV_per_atom": 0, "magnetic_order": "none"}, "notes_on_the_results": {"notes": ["The band edges are HSE06's, by our DFT code, 4.3 eV apart. Aligned by the mean electrostatic potential, HSE06's valence-band top lies 0.56 eV below r²SCAN+rVV10's, and its conduction-band bottom 0.33 eV above r²SCAN+rVV10's, whose gap is 3.44 eV with the supercell's settings. These values leave out spin–orbit coupling, which narrows the ground state's gap by 0.05 eV. Unless it is said below, a deep level stays put while those edges move, so its depth changes by that edge's shift.", "The defect's levels aren't settled, since at a charge of +3 a run didn't finish or didn't settle.", "The study goes on without counting those runs of the defect, so none of the numbers below is settled. As the Fermi level rises through the gap, the defect's charge goes from +3 to +2, then 0, then −2, then −3, then −5. (+3/+2) lies 0.64 eV above the valence-band top and 3.70 eV below the conduction-band bottom. (+2/0) lies 1.54 eV above the valence-band top and 2.80 eV below the conduction-band bottom. It takes more than one electron at once (negative U), and there the charge +1 lies 0.16 eV higher. (0/−2) lies 1.66 eV above the valence-band top and 2.68 eV below the conduction-band bottom. It takes more than one electron at once, but there the charge −1 lies 0.06 eV higher, so near that a negative U isn't shown. (−2/−3) lies 2.26 eV above the valence-band top and 2.08 eV below the conduction-band bottom. (−3/−5) lies 2.77 eV above the valence-band top and 1.56 eV below the conduction-band bottom. It takes more than one electron at once (negative U), and there the charge −4 lies 0.48 eV higher.", "At a charge of −5, its 6 nearest O (at first 1.90 to 2.05 Å away) move by up to 0.4 Å outwards and 0.1 Å inwards. At a charge of −3, its 6 nearest O (at first 1.90 to 2.05 Å away) move by up to 0.4 Å outwards and 0.1 Å inwards, and two O have formed a bond of 1.44 Å. At a charge of −2, with one unpaired electron and 91% of the atoms' spin on two O, its 6 nearest O (at first 1.90 to 2.05 Å away) move by up to 0.5 Å outwards and 0.2 Å inwards, and two O have formed a bond of 1.34 Å. At a charge of 0, with one unpaired electron and 76% of the atoms' spin on two O, one O atom nearby moves 1.9 Å, into the empty site, and then has 2 O at 1.31 to 1.40 Å. At a charge of +2, with one unpaired electron and 78% of the atoms' spin on two O, one O atom nearby moves 2.0 Å, and then has 2 O at 1.31 to 1.41 Å.", "Formation energy, not settled: 6.02 eV with the Fermi level in mid-gap (3.33 eV at the valence-band top and −3.52 eV at the conduction-band bottom), under the conditions of growth that favour the defect most, with a chemical potential, counted from the element at 0 K, of −8.24 eV for Ta, in equilibrium with O₂ gas at 1000 K and 1 bar and solid Ta₂Te₄O₁₃ (structure by analogy). Under the conditions that favour it least, it costs 1.62 eV more. Where the energy is below zero, the defect would form until it had moved the Fermi level.", "At a charge of −3 the defect can capture a hole from the valence-band top, which frees 2.26 eV. Its luminescence isn't settled, since its levels aren't, so these numbers are only for information. The atoms then move, by 3.2 amu^½ Å in mass-weighted distance, and give 1.21 eV to phonons, so the emission peaks at 1.04 eV. Of that relaxation, 0.18 eV is the correction for the cell's size, mostly for the ions' polarisation beyond it. The motion and its forces are only those within the cell. By the forces that set off that motion, the phonons' mean energy is 56 meV, and so the Huang–Rhys factor is 22. That makes the band 0.61 eV wide at half its height in the cold, and 0.69 eV at 300 K. The two states' parabolas cross 0.22 eV up, which is the classical barrier to capture without light. Any error in HSE06's gap passes into these energies.", "At a charge of +3, +1 and −3 at least one starting structure didn't settle, or rearranged the whole cell, and is left out. At a charge of −3 or above, the vacancy's holes can bond the anions around it in many ways. So further starting structures brought those anions together, or moved one towards the empty site. The most promising new structures, if any, were also relaxed in r²SCAN+rVV10, and count where it finds them clearly lower. A still lower one isn't ruled out. At a charge of −5 the correction for the cell's size is 1.6 eV. It takes the charge as a point, and hasn't been tested here at so high a charge, so what rests on that state is less sure than usual. Not every starting structure settled in the search for a distortion that traps a hole at a charge of −5, so a lower state at a charge of −4 may have been missed.", "These further numbers aren't settled. At a charge of −4 the search for a trapped hole found one that is bound by 2.44 eV, but its level reached the gap's other edge, where this method can't follow it. The distortion that traps the hole costs 1.10 eV, so that its light would peak at 0.79 eV."], "on_the_method": {"known_error": "This sort of defect wasn't checked systematically, but donors' levels deeper than 0.1 eV were 0.4 eV from measured ones on average, and anion vacancies' 0.6 eV; formation energies were 0.5 eV off for Schottky and Frenkel pairs, nearly all in halides, and a like calculation of neutral oxygen vacancies was 0.8 eV off."}}, "run_times": {"this_property": ["Our DFT code, r²SCAN single point, 2 runs (54 atoms): 13 s (32 k-points) and 17 s (72 k-points) on 16 vCPUs.", "Our DFT code, r²SCAN single point with band energies, 4 runs (54 atoms): from 15 s (50 k-points, bands at 4 k-points) to 25 s (32 k-points, bands at 25 k-points) on 16 vCPUs (AMD EPYC), summing to 86 s.", "Our DFT code, HSE06 single point with band energies (54 atoms, 9 k-points, bands at 3 k-points): 2.7 min on 32 vCPUs (AMD EPYC).", "Our DFT code, r²SCAN DFPT Γ-point phonons, permittivity and Born charges with their ground state (54 atoms, 32 k-points, further k-points of its own for the field's response): 5.2 min on 16 vCPUs (AMD EPYC).", "pydefect, finite-size charge corrections, 108 runs: 2 to 9 s each on 4 vCPUs, summing to 5.8 min.", "Its runs, timed or not, include those on the perfect crystal, and any on an element, but not those behind its hull of competing phases."]}}